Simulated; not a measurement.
{"formula": "Ba4Ge3S9Cl2", "space_group": "P6_3", "property": "surface energy and band edges", "of": {"face": "(1 0 -1 2)", "terminations": ["Ba, with S (out of BaS) at 0.09 Å and S at 0.52 Å beneath it as cut", "S, with Ba (out of BaS) at 0.11 Å and BaS at 0.45 Å beneath it as cut"]}, "method": {"name": "r²SCAN+rVV10 on a slab", "program": "dft"}, "notes": ["The cut isn't flat, but goes round some atoms.", "The cut breaks 9.3 Ba–S (3.17 to 3.54 Å), 2.0 Ba–Cl (3.07 to 3.12 Å) and 1.0 Ge–S (2.16 to 2.17 Å) bonds per nm², besides 1.5 Ba–S (3.91 Å) contacts, for the two new faces together.", "The slab's two sides differ, so its energy and stress are their means, and any pair of numbers is in the order of the terminations.", "The slab is bare and stoichiometric. A learned potential (PET-OMat) chose its cut.", "The remaining notes are on the crystal's structure and ground state.", "The gap in r²SCAN+rVV10 is typically 20 to 30% too narrow, by our tests."], "caution": "Some of these results are doubtful; see the notes after them.", "structure": {"cell": {"a": 9.787, "c": 12.058}, "sites": [["Ba", "2b", "1/3", "2/3", 0], ["Ba", "6c", 0.076, 0.3294, 0.6836], ["Ge", "6c", 0.1154, 0.4459, 0.3524], ["S", "6c", 0.0707, 0.7535, 0.9393], ["S", "6c", 0.0863, 0.4241, 0.1738], ["S", "6c", 0.1147, 0.6635, 0.4164], ["Cl", "2a", 0, 0, 0.2196], ["Cl", "2b", "1/3", "2/3", 0.7411]], "relaxed_in": "r²SCAN+rVV10", "starting_structure": "a measured one from the Crystallography Open Database", "slab": {"atoms": 180, "thickness_A": 24.6, "surface_cell": {"a": 9.79, "b": 20.8, "gamma": 90.0}}}, "values": {"mean_surface_energy_J_per_m2": null, "ionisation_energy_eV": null, "electron_affinity_eV": null}, "ground_state": {"method": "r²SCAN+rVV10", "program": "dft", "energy_above_hull_meV_per_atom": 0, "magnetic_order": "none"}, "notes_on_the_results": {"notes": ["Those differ slightly, which adds to the error of any difference between the runs, and can by itself fail a check.", "As cut, the slab has an electric field inside, from a polar cut or from charge that passes between its sides, and it wasn't relaxed. Another termination of this face needn't have one. Such a field tilts a slab's levels, and makes its energy depend on its thickness. So its figures are unreliable, and none is given as a value."], "on_the_method": {"known_error": "None applies, since it gives no value."}}, "run_times": {"this_property": ["The learned potential PET-OMat, first guess at the structure, which DFT may not use (36 atoms): 10 s on 4 vCPUs (Intel Xeon).", "The learned potential PET-OMat, screening and relaxations of candidate slabs, 6 runs: from 2.0 min (at most 128 atoms, 1 face) to 7.1 min (at most 128 atoms, 9 faces) on 16 vCPUs (AMD EPYC), summing to 23 min.", "r²SCAN+rVV10 relaxation in a fixed cell, 2 runs (4 k-points, cell with vacuum): 69 s (72 atoms, 6 steps) and 98 s (108 atoms, 7 steps) on 16 vCPUs (AMD EPYC).", "r²SCAN+rVV10 single point, 17 runs: from 15 s (36 atoms, 18 k-points) to 7.7 min (108 atoms, 24 k-points, cell with vacuum) on 16 vCPUs (AMD EPYC), summing to 38 min.", "r²SCAN+rVV10 single point (36 atoms, 15 k-points): 37 s on 4 vCPUs (AMD EPYC).", "r²SCAN+rVV10 single point, 3 runs (180 atoms, 18 k-points, cell with vacuum): 9.6 to 26 min each on 32 vCPUs, summing to 52 min.", "r²SCAN+rVV10 single point with band energies, 2 runs: 10 s (36 atoms, 18 k-points, bands at 1 k-point) and 3.8 min (108 atoms, 6 k-points, bands at 12 k-points, cell with vacuum) on 16 vCPUs (AMD EPYC).", "r²SCAN+rVV10 single point with band energies (36 atoms, 2×2×2 k-mesh, bands at 1 k-point): 16 s on 4 vCPUs (AMD EPYC).", "HSE06 single point with band energies (36 atoms, 2×2×2 k-mesh, bands at 1 k-point): 32 s on 32 vCPUs (AMD EPYC).", "HSE06 single point (72 atoms, 2 k-points, cell with vacuum): 1.8 min on 16 vCPUs (AMD EPYC).", "r²SCAN+rVV10 single point, 2 runs (72 atoms, cell with vacuum): 3.1 min (9 k-points) and 6.8 min (36 k-points) on 16 vCPUs (AMD EPYC).", "Together these used 49 vCPU-hours.", "These runs were for 7 cuts of its faces together."]}}